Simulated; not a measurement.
{"formula": "Li2ZnSnS4", "space_group": "Pc", "property": "electric field gradients and quadrupole couplings", "method": {"name": "r²SCAN", "program": "dft", "known_error": "In our tests on 74 crystals, 83 quadrupole couplings of various elements lay typically 10% from the measured ones, and within 25% four times in five, though small ones can be far off."}, "notes": ["The gradients are for atoms at rest. Vzz is the tensor's principal value of largest size. A coupling is the size of eQVzz/h, for the isotope's tabulated quadrupole moment Q (Stone, IAEA, INDC(NDS)-0833, 2021). A site's number counts its element's sites in the structure's order.", "Spin–orbit coupling is left out, which can move the gradients at and beside Sn. In our tests it moved some heavy elements' by next to nothing, and Bi's in Bi₂Se₃ by over half.", "The remaining notes are on the crystal's structure and ground state.", "The gap in r²SCAN is typically 20 to 30% too narrow, by our tests."], "caution": "Some of these results are doubtful; see the notes after them.", "structure": {"cell": {"a": 6.393, "b": 6.734, "c": 10.211, "beta": 128.72}, "sites": [["Li", "2a", 0, 0.1633, 0], ["Li", "2a", 0.253, 0.3346, 0.7535], ["Zn", "2a", 0.7475, 0.3263, 0.2506], ["Sn", "2a", 0.4989, 0.1724, 0.5024], ["S", "2a", 0.116, 0.1799, 0.4964], ["S", "2a", 0.3832, 0.3271, 0.2529], ["S", "2a", 0.6262, 0.1657, 0.0087], ["S", "2a", 0.866, 0.3446, 0.7487]], "relaxed_in": "r²SCAN", "starting_structure": "a calculated one from the Materials Project"}, "values": {"sites": {"Li1": {"Vzz_1e21_V_per_m2": 0.029, "asymmetry": 0.55, "isotope": "7Li", "quadrupole_coupling_size_MHz": 0.028, "highest_NQR_line_MHz": 0.015}, "Li2": {"Vzz_1e21_V_per_m2": 0.016, "asymmetry": 0.84, "isotope": "7Li", "quadrupole_coupling_size_MHz": 0.015, "highest_NQR_line_MHz": 0.008}, "Zn": {"Vzz_1e21_V_per_m2": -0.56, "asymmetry": 0.31, "Vzz_axis": "towards a neighbouring S", "isotope": "67Zn", "quadrupole_coupling_size_MHz": 1.65, "highest_NQR_line_MHz": 0.487}, "Sn": {"Vzz_1e21_V_per_m2": 0.81, "asymmetry": 0.84}, "S1": {"Vzz_1e21_V_per_m2": 13.5, "asymmetry": 0.58, "isotope": "33S", "quadrupole_coupling_size_MHz": 22.6, "highest_NQR_line_MHz": 11.9}, "S2": {"Vzz_1e21_V_per_m2": 13.4, "asymmetry": 0.58, "isotope": "33S", "quadrupole_coupling_size_MHz": 22.5, "highest_NQR_line_MHz": 11.9}, "S3": {"Vzz_1e21_V_per_m2": 13.3, "asymmetry": 0.57, "isotope": "33S", "quadrupole_coupling_size_MHz": 22.3, "highest_NQR_line_MHz": 11.8}, "S4": {"Vzz_1e21_V_per_m2": 13.3, "asymmetry": 0.59, "isotope": "33S", "quadrupole_coupling_size_MHz": 22.3, "highest_NQR_line_MHz": 11.8}}}, "ground_state": {"method": "r²SCAN", "program": "dft", "energy_above_hull_meV_per_atom": 0, "magnetic_order": "none"}, "notes_on_the_results": {"notes": ["Where the asymmetry is near 1, Vzz's sign and axis say little."]}, "run_times": {"this_property": ["r²SCAN single point with electric field gradients (16 atoms, 120 k-points): 8 s on 16 vCPUs (AMD EPYC)."]}}